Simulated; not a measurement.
{"title": "The residual resistivity of CoAl (CsCl type) with vacancies on sites of Al, 11.8 for each 100 of all its sites, which is 24% of its Al sites", "composition, at.%": {"Co": 56.7, "Al": 43.3}, "the perfect crystal": "CoAl (CsCl type), Pm-3m (221)", "series": ["The residual resistivity of CoAl (CsCl type) with vacancies on sites of Al", "The residual resistivity of CoAl (CsCl type) with defects, about 12 for each 100 of all the crystal's sites", "The residual resistivity of aluminides with vacancies on sites of Al, about 12 for each 100 of all the crystal's sites"], "method": "The Kubo–Greenwood formula, summed by our own script on the levels and velocities of plane-wave PAW DFT in VASP 6.6.1, in PBEsol, r²SCAN and LDA, all on structures that PBEsol relaxed at 400 eV on 2×2×2 k-points. Each method keeps one self-consistent run on each cell, on 8 other inequivalent k-points, at 400 eV, with a Gaussian smearing of 0.1 eV and the PBE PAW datasets Al and Co. The moments are collinear. In each cell's first start they were parallel, but free to turn over. Each spin's resistivity is fitted alone, and the two are combined in parallel, as if no spin flipped. PBEsol comes first, since r²SCAN tends to overestimate metals' moments. Since weak moments are easily lost, that start's charge first settled without spin, and moments of 0.8 μB on each Co then had 20 steps of plain mixing, before Pulay's. The atoms' relaxation lacked that care, and may have had smaller moments or none. In r²SCAN, each cell also had a second start, without that care, from the moments that its relaxation ended with. That run is the one given wherever it ended over 0.01 eV lower, which was for 3 cells in r²SCAN (by 0.03 to 0.06 eV). No other magnetic order was tried. The perfect crystal was run without spin, though r²SCAN gives it moments in some of our other runs. A periodic cell conducts perfectly by itself, so each one's conductivity, as a mean over directions, was summed with an added scattering rate η of 0.1 to 0.5 eV (a Lorentzian's half width), and fitted to 1/(ρ + aη) + cη. The result is the cells' mean ρ, and the extrapolation is our own. The atoms are at rest, so it leaves out phonons, as well as grain boundaries, surfaces, spin–orbit coupling and localisation beyond the cell.", "structures found by": "Three supercells of different shapes each had 106 Co and 106 Al sites. In each, 25 random Al atoms were taken out. Each cell was shaken and relaxed on the learned potential PET-MAD, and PBEsol then relaxed its atoms and its cell. The disorder is frozen in, and wasn't annealed. We didn't calculate whether the crystal would hold so much, or would hold it in this form, so a real film may instead have other defects, clusters or a second phase.", "our tests": "We compared about 680 of our results with about 3 defects for each 100 sites, in PBEsol, with the dilute limit by another method and program, which they needn't match exactly. In hosts with ample carriers, about 530 defects with no spin gave a median of 0.99 times that limit, with four fifths between 0.78 and 1.22 times, and all between 0.3 and 2.5. Another 70 weak scatterers, whose limit is under 5 µΩ·cm, gave 0.8 to 2.3 times, and 34 that were run with spin 0.2 to 1.9. In semimetals and other hosts with few carriers, 46 gave 0.1 to 3.3 times. That leaves out the cases that we call unresolved and ten whose guests lay in another place, and no larger amount was compared. The functionals share these errors, so their spread is no bound on them.", "lab check": "This method narrowly passed its lab check on crystals. r²SCAN (or PBEsol, for three with moments) was off by a factor of 1.32 on average, where our limit for passing is 1.35, against the measured residual resistivities of 21 crystals with 2 to 26% of vacancies or solutes. It gave 0.6 to 1.3 times the measured value, but 3.5 times for one nitride whose perfect crystal is unstable. It put in the right order all ten pairs that differ only in amount, and whose measured values differ by over 20%. None had interstitials or exchanged atoms, and none was of NiAl, TiN, Ru, Mo, Rh or Ir.", "doubts": ["Some of these results are doubtful; see the notes after them."], "results": {"PBEsol": {"the residual resistivity, in µΩ·cm": 87.8, "the same from each cell alone, µΩ·cm": [90.3, 107, 65.7], "the same from η of 0.2 to 0.6 eV, µΩ·cm": 92.1, "the same for each spin alone, along the starting moments and against them, as a mean over the cells with spin, µΩ·cm": [150, 220], "the same for the perfect crystal, which should give zero, µΩ·cm": 3.5, "states at the Fermi level, per eV and atom": 0.74, "the perfect crystal's states there": 0.36, "mean and largest size of an atom's moment, μB": [0.19, 1.69], "each cell's net moment and the sum of its atoms' moments' sizes, μB": [[33.6, 35.3], [35.2, 37.0], [30.9, 32.6]]}, "r²SCAN": {"the residual resistivity, in µΩ·cm": 112, "the same from each cell alone, µΩ·cm": [118, 125, 94.6], "the same from η of 0.2 to 0.6 eV, µΩ·cm": 118, "the same for each spin alone, along the starting moments and against them, as a mean over the cells with spin, µΩ·cm": [190, 280], "the same for the perfect crystal, which should give zero, µΩ·cm": 3.5, "states at the Fermi level, per eV and atom": 0.48, "mean and largest size of an atom's moment, μB": [0.36, 2.02], "each cell's net moment and the sum of its atoms' moments' sizes, μB": [[49.2, 67.0], [56.6, 73.1], [43.3, 64.2]]}, "LDA": {"the residual resistivity, in µΩ·cm": 88.3, "the same from each cell alone, µΩ·cm": [90.3, 110, 64.0], "the same from η of 0.2 to 0.6 eV, µΩ·cm": 91.7, "the same for each spin alone, along the starting moments and against them, as a mean over the cells with spin, µΩ·cm": [150, 210], "the same for the perfect crystal, which should give zero, µΩ·cm": 3.2, "states at the Fermi level, per eV and atom": 0.79, "the perfect crystal's states there": 0.37, "mean and largest size of an atom's moment, μB": [0.15, 1.51], "each cell's net moment and the sum of its atoms' moments' sizes, μB": [[27.7, 28.6], [29.0, 29.9], [25.9, 26.9]]}}, "the methods' range, as % of their mean": 25, "the resistivity over the number of defects for each 100 of all the sites, µΩ·cm": {"PBEsol": 7.4, "r²SCAN": 9.5, "LDA": 7.5}, "the relaxed cells, in PBEsol": {"density, g/cm³": 6.28, "the perfect crystal's density, g/cm³": 6.36, "swelling over the perfect crystal with as many sites, % by volume (unsure by 0.5 points or more)": -6.3, "the largest principal strain of any cell against the perfect crystal, at equal volumes, % (unsure by up to 2 points)": 0.9, "rms move of the atoms from their sites, Å": 0.26, "shortest and typical distance from an atom of the first element to the nearest of the second, Å": {"Al–Al": [2.6, 2.71], "Al–Co": [2.26, 2.37], "Co–Co": [2.19, 2.6]}}, "the first cell": {"vectors, Å": [[-0.041, -11.002, 5.515], [2.736, -5.541, -11.13], [13.744, 2.811, 2.777]], "atoms, Å": [["Al", 4.08, -9.59, -6.89], ["Al", 4.01, -15.14, -4.3], ["Al", 3.9, -12.41, -4.28], ["Al", 4.11, -9.64, -1.45], ["Al", 4.08, -9.62, 1.37], ["Al", 4.16, -9.65, 4.17], ["Al", 3.86, -6.62, -4.56], ["Al", 4.07, -6.84, -1.49], ["Al", 4.11, -6.82, 1.39], ["Al", 4.11, -6.82, 4.17], ["Al", 4.0, -4.58, -6.68], ["Al", 4.1, -4.04, 1.44], ["Al", 6.84, -9.59, -6.92], ["Al", 4.2, -1.75, -3.61], ["Al", 4.13, -1.33, 1.47], ["Al", 6.8, -15.14, -4.2], ["Al", 6.86, -12.38, -4.22], ["Al", 6.77, -12.35, -1.51], ["Al", 6.8, -9.67, -4.17], ["Al", 6.83, -9.7, -1.43], ["Al", 6.81, -9.6, 1.3], ["Al", 6.7, -6.85, -6.85], ["Al", 6.78, -6.85, -1.53], ["Al", 6.83, -6.82, 1.32], ["Al", 6.87, -6.78, 4.15], ["Al", 6.82, -4.07, -6.97], ["Al", 6.78, -4.07, -1.48], ["Al", 6.82, -4.02, 1.36], ["Al", 6.7, -1.46, -1.57], ["Al", 9.58, -6.89, -6.86], ["Al", 9.57, -4.19, -9.7], ["Al", 9.58, -12.39, -1.42], ["Al", 9.56, -9.58, -4.21], ["Al", 9.56, -9.6, 1.31], ["Al", 9.46, -9.64, 4.11], ["Al", 9.6, -6.88, -4.18], ["Al", 9.56, -6.86, -1.49], ["Al", 9.56, -6.84, 1.34], ["Al", 9.58, -6.81, 4.18], ["Al", 12.21, -12.33, -4.25], ["Al", 9.57, -4.11, -6.89], ["Al", 9.64, -4.09, -4.22], ["Al", 9.55, -4.06, -1.49], ["Al", 9.58, -4.03, 1.34], ["Al", 9.63, -4.01, 4.08], ["Al", 9.58, -1.34, -1.42], ["Al", 9.47, -1.33, 1.33], ["Al", 12.5, -6.89, -6.94], ["Al", 9.56, 1.37, 1.38], ["Al", 12.36, -12.35, -1.5], ["Al", 12.31, -9.68, -1.41], ["Al", 12.34, -9.65, 1.35], ["Al", 12.32, -9.65, 4.08], ["Al", 12.37, -6.95, -4.15], ["Al", 12.41, -6.91, -1.47], ["Al", 12.37, -6.86, 1.3], ["Al", 12.31, -6.82, 4.14], ["Al", 12.3, -6.86, 6.84], ["Al", 12.43, -4.16, -6.98], ["Al", 12.5, -4.14, -4.2], ["Al", 12.45, -4.07, -1.48], ["Al", 12.44, -4.02, 1.24], ["Al", 12.36, -4.01, 4.05], ["Al", 12.39, -1.34, -4.23], ["Al", 12.36, -1.32, -1.41], ["Al", 15.09, -4.14, -7.0], ["Al", 15.05, -12.28, -1.52], ["Al", 15.12, -9.61, 1.34], ["Al", 1.37, -12.61, 1.47], ["Al", 15.15, -7.08, -1.34], ["Al", 1.42, -9.68, -1.43], ["Al", 1.35, -9.67, 1.37], ["Al", 1.3, -9.61, 4.12], ["Al", 15.43, -3.87, -3.91], ["Al", 1.39, -6.82, -1.51], ["Al", 1.29, -6.76, 1.32], ["Al", 4.04, -12.36, -7.05], ["Al", 1.48, -4.0, -1.54], ["Al", 1.3, -4.06, 1.38], ["Al", 1.41, -1.37, -1.38], ["Al", 4.04, -6.91, -9.71], ["Co", 16.15, -8.02, -5.48], ["Co", 13.63, -8.23, 8.22], ["Co", 2.53, -13.66, -5.73], ["Co", 2.72, -13.92, -2.65], ["Co", 2.36, -11.12, -5.9], ["Co", 2.82, -11.14, -2.72], ["Co", 2.81, -11.16, 0.05], ["Co", 2.74, -11.03, 2.76], ["Co", 2.6, -8.31, -8.23], ["Co", 2.65, -8.46, -5.44], ["Co", 2.76, -8.24, -3.0], ["Co", 2.72, -8.22, -0.03], ["Co", 2.7, -8.2, 2.74], ["Co", 2.68, -5.46, -8.41], ["Co", 2.04, -4.61, -4.88], ["Co", 2.79, -5.36, -2.9], ["Co", 2.77, -5.39, -0.06], ["Co", 2.7, -5.43, 2.77], ["Co", 2.93, -13.65, -0.17], ["Co", 4.17, -3.89, -1.63], ["Co", 2.82, -2.69, -0.03], ["Co", 2.75, -0.01, -0.01], ["Co", 5.42, -13.75, -5.63], ["Co", 5.29, -13.76, -2.79], ["Co", 5.39, -11.01, -5.56], ["Co", 5.32, -11.05, -2.88], ["Co", 5.39, -11.22, 0.08], ["Co", 5.53, -10.92, 2.72], ["Co", 5.4, -8.22, -8.3], ["Co", 5.37, -8.23, -5.4], ["Co", 5.37, -8.16, -3.01], ["Co", 5.44, -8.22, -0.07], ["Co", 5.5, -8.22, 2.77], ["Co", 5.55, -8.22, 5.53], ["Co", 5.41, -5.5, -8.33], ["Co", 5.81, -5.26, -5.14], ["Co", 5.37, -5.42, -2.95], ["Co", 5.41, -5.42, -0.08], ["Co", 5.5, -5.41, 2.78], ["Co", 5.22, -2.62, -5.69], ["Co", 6.17, -3.35, -3.76], ["Co", 5.39, -2.66, -0.04], ["Co", 5.54, -2.68, 2.86], ["Co", 5.55, -0.11, -0.01], ["Co", 8.22, -13.73, -2.84], ["Co", 8.27, -10.98, -5.59], ["Co", 8.29, -11.01, -2.81], ["Co", 8.2, -11.26, 0.18], ["Co", 8.12, -11.17, 2.53], ["Co", 8.14, -8.2, -5.5], ["Co", 8.16, -8.25, -2.82], ["Co", 8.2, -8.24, -0.11], ["Co", 8.16, -8.23, 2.75], ["Co", 8.09, -8.24, 5.52], ["Co", 8.22, -5.53, -8.28], ["Co", 8.13, -5.47, -5.47], ["Co", 8.05, -5.42, -2.98], ["Co", 8.18, -5.43, -0.09], ["Co", 8.2, -5.41, 2.74], ["Co", 8.05, -2.64, -5.37], ["Co", 8.21, -2.58, -3.03], ["Co", 8.12, -2.68, -0.08], ["Co", 8.14, -2.66, 2.79], ["Co", 8.03, -0.02, -0.07], ["Co", 10.92, -13.77, -2.83], ["Co", 10.92, -10.85, -5.62], ["Co", 10.86, -10.95, -2.84], ["Co", 10.87, -11.01, -0.03], ["Co", 10.9, -11.02, 2.68], ["Co", 11.01, -8.31, -5.58], ["Co", 10.96, -8.33, -2.79], ["Co", 10.94, -8.24, -0.08], ["Co", 10.94, -8.22, 2.74], ["Co", 10.95, -8.28, 5.53], ["Co", 10.94, -5.56, -8.3], ["Co", 11.05, -5.51, -5.56], ["Co", 11.02, -5.47, -2.82], ["Co", 10.98, -5.44, -0.09], ["Co", 10.99, -5.44, 2.69], ["Co", 10.97, -5.28, 5.62], ["Co", 11.03, -2.74, -5.55], ["Co", 10.99, -2.7, -2.86], ["Co", 10.99, -2.67, -0.05], ["Co", 11.11, -2.56, 2.63], ["Co", 10.98, 0.02, 0.02], ["Co", 11.32, -0.14, 2.48], ["Co", 13.7, -13.79, -2.91], ["Co", 13.76, -10.76, -3.03], ["Co", 13.8, -10.98, -0.05], ["Co", 13.95, -0.15, -2.79], ["Co", 13.9, -8.39, -5.3], ["Co", 13.88, -8.51, -2.98], ["Co", 13.72, -8.31, -0.02], ["Co", 13.74, -8.26, 2.77], ["Co", 13.68, -8.29, 5.52], ["Co", 14.05, -5.69, -5.43], ["Co", 13.95, -5.54, -2.83], ["Co", 13.81, -5.48, -0.11], ["Co", 13.74, -5.44, 2.7], ["Co", 13.66, -5.37, 5.5], ["Co", 13.85, -2.72, -5.55], ["Co", 13.82, -2.62, -2.79], ["Co", 13.99, -2.58, -0.27], ["Co", 13.66, -2.51, 2.62], ["Co", 13.31, 0.06, 0.41], ["Co", 13.63, 0.0, 2.69]]}, "notes_on_the_results": {"doubts": ["In LDA the cells differ so much that the value is over 15% unsure.", "Its moments are collinear, in the lowest order of one or two starts, and its electrons' spins never flip. Unaligned moments or spin–orbit coupling could raise the value. r²SCAN tends to overestimate metals' moments.", "A relaxation stopped early, with forces of up to 0.58 eV/Å and pressures of up to 0.4 GPa."]}, "run_times": ["relaxations with the learned potential PET-MAD, and not DFT, 4 runs (187 to 212 atoms): 36 to 95 s each on 4 vCPUs (AMD EPYC, Intel Xeon).", "PBEsol test for moments, in VASP, 4 runs (187 to 212 atoms): 1,683 to 2,949 s each on 32 vCPUs (AMD EPYC).", "PBEsol relaxation, in VASP, 12 runs (187 to 212 atoms): 513 to 11,993 s each on 32 vCPUs (AMD EPYC, Intel Xeon).", "r²SCAN single point with optical matrix elements, in VASP, 9 runs (187 to 212 atoms): 1,456 to 22,742 s each on 32 vCPUs (AMD EPYC, Intel Xeon).", "PBEsol single point with optical matrix elements, in VASP, 6 runs (187 to 212 atoms): 1,378 to 8,512 s each on 32 vCPUs (AMD EPYC, Intel Xeon).", "LDA single point with optical matrix elements, in VASP, 6 runs (187 to 212 atoms): 1,866 to 22,187 s each on 32 vCPUs (AMD EPYC, Intel Xeon)."]}